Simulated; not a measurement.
{"material": "TaNi₂Ga on CdZnTe₂(001)", "family": "metallic compounds on III–V and II–VI semiconductors", "design": {"semiconductor": "CdZnTe2", "face": "(001)", "contact": "TaNi2Ga"}, "name": "TaNi₂Ga on CdZnTe₂(001)", "semiconductor": "CdZnTe2", "semiconductor_face": "(001)", "contact": "TaNi2Ga", "contact_structure": "relaxed from COD 1522471", "contact_space_group": "Fm-3m", "spin": "none, so any magnetic order is left out", "terminating_element": null, "segregated_element": null, "method": "Periodic cells of alternating semiconductor and contact, each with two interfaces and its own orientation of the contact, which takes the strain. The learned potential PET-MAD chose each cell's endings and arrangement. Our DFT code then relaxed all but the semiconductor's middle in r²SCAN (PAW, 480 eV). A barrier joins r²SCAN's Fermi level to the bulk's HSE06 band edges through the electrostatic potential in that middle, with spin–orbit coupling in the valence edge. It and the interface energy are means of the cell's two interfaces. The interface energy is against the bulk semiconductor and the strained contact, whose strain energy is the learned potential's, at the chemical potentials given, which are in the middle of any range that is left free, and against the pure element for any added atoms. That with no reservoir has each cell at the potentials that favour it least, of those that the two crystals allow with the difference between the two mixed elements held as given. A relaxation has settled once its forces are under 0.12 eV/Å and the next step promises under 0.03 eV, or once they are under 0.35 eV/Å and two steps have gained under 0.03 eV.", "check_against_measurements": {"summary": "This method failed its comparison with measurements on such contacts. Against 47 published barriers of cleanly laid contacts on III–V crystals, nearly all pure metals and two on an antimony-covered face, it was 0.30 eV off (root mean square), and 0.19 eV too low on average. The difference between two contacts on one crystal was 0.22 eV off, which is worse than the 0.17 eV of predicting none, though the difference between two semiconductors under one metal did beat that. These compounds, the ordered alloys and interface energies are unchecked. So these values are this method's, and aren't known to be a real contact's.", "properties": {}}, "notes": ["every interface is clean and at 0 K; the search lets the outer 3 to 4 Å of each crystal mix, which for a reactive metal can take up most or all of the contact, as that may be only 11 Å thick", "the search is short and can miss the lowest arrangement, and the barriers have no image lowering or band bending", "the k-mesh is shifted to leave out the zone's centre, so states at a band's very edge aren't sampled; a negative barrier means that the Fermi level lies in the band, and its size is rough", "VASP supplied the band edges' small steps from the k-mesh to the true extrema, and the spin–orbit shift", "the two mixed elements' chemical potentials differ as the energies of formation of CdTe and ZnTe do, or as nearly as the contact allows", "CdZnTe₂ is an ordered crystal, which stands for the alloy with equal parts", "a parent compound's calculated gap is 0.2 to 0.4 eV too narrow, so this crystal's is probably narrower than the real alloy's", "the comparison with measurements above has no II–VI crystal; in a separate one, electron barriers on ZnS, ZnTe and CdTe were nearly 0.4 eV too low"], "caution": "Some of these results are doubtful; see the notes after them.", "electron_barrier_eV": 0.84, "hole_barrier_eV": 0.64, "hse06_band_gap_eV": 1.48, "interface_energy_J_per_m2": 0.95, "interface_energy_with_no_reservoir_J_per_m2": 1.52, "values_are": "means over the cells", "cells_without_a_result": 0, "barrier_standard_error_eV": 0.17, "barrier_standard_error_is": "from these cells' scatter", "chemical_potentials_against_the_elements_eV": {"Cd": -0.56, "Zn": -0.56, "Te": -0.56, "Ta": -0.49, "Ni": -0.25, "Ga": -0.49}, "cells": [{"contact_face": "(100)", "contact_strains_percent": [6.7, 6.7], "area_angstrom2": 39.9, "formula": "Cd8Ga10Ni24Ta10Te18Zn8", "electron_barrier_eV": 0.52, "hole_barrier_eV": 0.96, "interface_energy_J_per_m2": 0.75, "depth_of_the_deepest_atom_whose_bonding_differs_from_the_bulks_angstrom": 3.4, "k_mesh": [4, 4, 1], "largest_force_eV_per_angstrom": 0.089, "relaxation_settled": true, "thickest_mixed_layer_angstrom": 0.0, "contact_atoms": 44, "contact_atoms_over_3.6_angstrom_from_the_semiconductors": 30, "structure_from_the_learned_potential": {"lattice_angstrom": [[4.468, 4.468, 0.0], [-4.468, 4.468, 0.0], [4.088, -0.216, 41.218]], "species": ["Ni", "Ni", "Ni", "Ni", "Ta", "Ta", "Ga", "Ga", "Ni", "Ni", "Ni", "Ni", "Te", "Te", "Cd", "Cd", "Te", "Te", "Zn", "Zn", "Te", "Te", "Cd", "Cd", "Te", "Te", "Zn", "Zn", "Te", "Te", "Cd", "Cd", "Te", "Te", "Zn", "Zn", "Te", "Te", "Cd", "Cd", "Te", "Te", "Zn", "Te", "Te", "Zn", "Ni", "Ni", "Ni", "Ni", "Ga", "Ta", "Ga", "Ta", "Ni", "Ni", "Ni", "Ni", "Ta", "Ta", "Ga", "Ga", "Ni", "Ni", "Ni", "Ni", "Ta", "Ta", "Ga", "Ga", "Ni", "Ni", "Ni", "Ni", "Ta", "Ta", "Ga", "Ga"], "cartesian_positions_angstrom": [[-2.06, 6.696, -16.502], [-2.084, 2.229, -16.473], [-3.881, 4.443, -16.485], [0.587, 4.472, -16.486], [-1.665, 4.459, -15.162], [2.802, 4.466, -15.162], [0.312, 2.227, -15.078], [0.36, 6.696, -14.948], [-1.942, 6.698, -13.923], [-3.876, 4.524, -13.868], [0.593, 4.401, -13.868], [-1.864, 2.232, -13.83], [2.797, 4.418, -12.335], [-1.671, 4.51, -12.335], [0.572, 2.228, -12.084], [2.128, 6.7, -10.341], [0.2, 2.233, -9.278], [-0.363, 6.7, -9.364], [0.011, -0.104, -7.835], [0.009, 4.568, -7.834], [2.234, 4.468, -6.376], [-2.234, 4.468, -6.376], [2.234, 2.234, -4.653], [2.234, 6.702, -4.653], [0.0, 6.702, -2.929], [0.0, 2.234, -2.929], [0.0, 0.0, -1.464], [0.0, 4.468, -1.464], [2.234, 4.468, 0.0], [-2.234, 4.468, 0.0], [2.234, 2.234, 1.724], [2.234, 6.702, 1.724], [0.0, 6.702, 3.447], [0.0, 2.234, 3.447], [0.0, 0.0, 4.912], [0.0, 4.468, 4.912], [2.234, 4.468, 6.376], [-2.234, 4.468, 6.376], [2.143, 2.223, 8.092], [2.344, 6.69, 8.091], [0.007, 2.524, 9.864], [0.006, 6.621, 9.81], [0.016, 0.118, 10.594], [-2.217, 4.392, 12.418], [2.239, 4.4, 12.418], [-0.002, 6.425, 12.505], [0.013, 8.559, 13.932], [2.139, 6.662, 13.927], [-2.158, 6.673, 13.928], [0.028, 4.226, 13.963], [-0.006, 1.95, 15.015], [-2.235, 4.418, 15.231], [-0.009, 6.41, 15.186], [2.267, 4.421, 15.238], [0.013, 4.016, 16.542], [2.212, 6.676, 16.552], [2.187, 2.203, 16.55], [0.021, 8.511, 16.572], [-0.036, 1.846, 17.883], [-0.037, 6.311, 17.925], [-2.203, 4.297, 17.938], [2.255, 4.296, 17.94], [-2.31, 6.566, 19.275], [2.174, 6.573, 19.283], [0.098, 4.05, 19.268], [0.107, 8.537, 19.277], [2.333, 4.29, 20.648], [-2.129, 4.298, 20.649], [-0.066, 6.426, 20.649], [-0.071, 1.952, 20.646], [0.152, 8.703, 22.02], [0.151, 4.226, 22.021], [2.034, 6.517, 22.022], [-2.445, 6.518, 22.023], [-0.169, 2.006, 23.402], [-0.171, 6.473, 23.375], [-2.153, 4.253, 23.356], [2.315, 4.244, 23.356]]}, "structure_relaxed_in_r2scan": {"lattice_angstrom": [[4.468, 4.468, 0.0], [-4.468, 4.468, 0.0], [4.025, -0.149, 41.065]], "species": ["Ni", "Ni", "Ni", "Ni", "Ta", "Ta", "Ga", "Ga", "Ni", "Ni", "Ni", "Ni", "Te", "Te", "Cd", "Cd", "Te", "Te", "Zn", "Zn", "Te", "Te", "Cd", "Cd", "Te", "Te", "Zn", "Zn", "Te", "Te", "Cd", "Cd", "Te", "Te", "Zn", "Zn", "Te", "Te", "Cd", "Cd", "Te", "Te", "Zn", "Te", "Te", "Zn", "Ni", "Ni", "Ni", "Ni", "Ga", "Ta", "Ga", "Ta", "Ni", "Ni", "Ni", "Ni", "Ta", "Ta", "Ga", "Ga", "Ni", "Ni", "Ni", "Ni", "Ta", "Ta", "Ga", "Ga", "Ni", "Ni", "Ni", "Ni", "Ta", "Ta", "Ga", "Ga"], "cartesian_positions_angstrom": [[-1.664, 6.712, -16.464], [-1.687, 2.251, -16.456], [-4.116, 4.424, -16.448], [0.346, 4.449, -16.447], [-1.871, 4.473, -15.149], [2.597, 4.485, -15.153], [0.465, 2.213, -15.08], [0.471, 6.684, -14.987], [-1.784, 6.723, -13.878], [-4.104, 4.48, -13.844], [0.372, 4.409, -13.844], [-1.748, 2.244, -13.842], [2.639, 4.459, -12.328], [-1.819, 4.482, -12.327], [0.507, 2.22, -12.178], [2.127, 6.714, -10.301], [0.204, 2.235, -9.29], [-0.364, 6.705, -9.341], [0.01, -0.093, -7.843], [0.011, 4.566, -7.843], [2.234, 4.468, -6.376], [-2.234, 4.468, -6.376], [2.234, 2.234, -4.653], [2.234, 6.702, -4.653], [0.0, 6.702, -2.929], [0.0, 2.234, -2.929], [0.0, 0.0, -1.464], [0.0, 4.468, -1.464], [2.234, 4.468, 0.0], [-2.234, 4.468, 0.0], [2.234, 2.234, 1.724], [2.234, 6.702, 1.724], [0.0, 6.702, 3.447], [0.0, 2.234, 3.447], [0.0, 0.0, 4.912], [0.0, 4.468, 4.912], [2.234, 4.468, 6.376], [-2.234, 4.468, 6.376], [2.131, 2.222, 8.102], [2.316, 6.69, 8.102], [-0.009, 2.493, 9.859], [-0.008, 6.626, 9.814], [-0.023, 0.11, 10.66], [-2.247, 4.304, 12.447], [2.2, 4.301, 12.444], [0.018, 6.494, 12.55], [-0.05, 8.74, 13.918], [2.198, 6.531, 13.941], [-2.12, 6.538, 13.948], [-0.049, 4.385, 13.98], [0.044, 2.079, 15.074], [-2.293, 4.295, 15.254], [0.054, 6.566, 15.218], [2.182, 4.291, 15.255], [-0.082, 4.326, 16.57], [2.388, 6.525, 16.547], [2.356, 2.05, 16.56], [-0.075, 8.823, 16.548], [0.118, 2.099, 17.868], [0.119, 6.567, 17.902], [-2.262, 4.304, 17.915], [2.211, 4.309, 17.914], [-2.099, 6.53, 19.237], [2.383, 6.532, 19.234], [-0.089, 4.321, 19.241], [-0.086, 8.803, 19.24], [2.166, 4.302, 20.582], [-2.302, 4.298, 20.584], [0.073, 6.54, 20.591], [0.08, 2.073, 20.586], [-0.089, 8.768, 21.936], [-0.088, 4.292, 21.935], [2.367, 6.54, 21.929], [-2.113, 6.543, 21.93], [0.103, 2.06, 23.3], [0.103, 6.53, 23.282], [-2.265, 4.31, 23.252], [2.199, 4.313, 23.252]]}}, {"contact_face": "(110)", "contact_strains_percent": [6.7, 0.6], "area_angstrom2": 79.8, "formula": "Cd15Ga20Ni42Ta21Te36Zn15", "electron_barrier_eV": 1.09, "hole_barrier_eV": 0.39, "interface_energy_J_per_m2": 1.05, "rough_electron_barriers_at_the_semiconductors_upper_and_lower_faces_from_the_field_in_its_middle_eV": [1.48, 0.69], "depth_of_the_deepest_atom_whose_bonding_differs_from_the_bulks_angstrom": 5.1, "k_mesh": [4, 2, 1], "largest_force_eV_per_angstrom": 0.072, "relaxation_settled": true, "thickest_mixed_layer_angstrom": 0.0, "contact_atoms": 83, "contact_atoms_over_3.6_angstrom_from_the_semiconductors": 57, "structure_from_the_learned_potential": {"lattice_angstrom": [[4.468, 4.468, 0.0], [-8.936, 8.936, 0.0], [-2.966, 7.001, 41.728]], "species": ["Ta", "Ta", "Ta", "Ga", "Ga", "Ni", "Ni", "Ni", "Ga", "Ni", "Ni", "Ni", "Ni", "Ga", "Ni", "Ni", "Ga", "Ni", "Ga", "Ni", "Ni", "Ta", "Ta", "Ta", "Te", "Te", "Te", "Te", "Cd", "Cd", "Cd", "Te", "Te", "Te", "Te", "Zn", "Zn", "Zn", "Zn", "Te", "Te", "Te", "Te", "Cd", "Cd", "Cd", "Cd", "Te", "Te", "Te", "Te", "Zn", "Zn", "Zn", "Zn", "Te", "Te", "Te", "Te", "Cd", "Cd", "Cd", "Cd", "Te", "Te", "Te", "Te", "Zn", "Zn", "Zn", "Zn", "Te", "Te", "Te", "Te", "Cd", "Cd", "Cd", "Cd", "Te", "Te", "Te", "Te", "Zn", "Zn", "Te", "Te", "Te", "Te", "Ta", "Ta", "Ta", "Zn", "Ga", "Ni", "Ni", "Ga", "Ni", "Ni", "Ni", "Ni", "Ni", "Ni", "Ni", "Ni", "Ga", "Ga", "Ni", "Ni", "Ga", "Ta", "Ta", "Ta", "Ni", "Ni", "Ni", "Ga", "Ga", "Ga", "Ta", "Ta", "Ta", "Ni", "Ni", "Ni", "Ni", "Ni", "Ni", "Ga", "Ga", "Ga", "Ta", "Ta", "Ta", "Ni", "Ni", "Ni", "Ni", "Ni", "Ni", "Ga", "Ga", "Ga", "Ta", "Ta", "Ta", "Ni", "Ni", "Ni"], "cartesian_positions_angstrom": [[-6.815, 7.39, -16.73], [-3.808, 4.469, -16.681], [-0.783, 1.526, -16.682], [-1.632, 6.674, -16.719], [-4.487, 9.698, -16.695], [-5.042, 12.282, -16.493], [-6.964, 10.111, -16.697], [0.868, 6.25, -16.646], [1.421, 3.767, -16.468], [-4.121, 7.182, -16.661], [-1.981, 9.234, -16.463], [-1.11, 4.138, -16.374], [-0.474, 7.578, -14.819], [-2.44, 2.913, -14.694], [-5.743, 8.505, -14.842], [-2.664, 5.724, -14.796], [-8.169, 8.95, -14.711], [-3.466, 10.87, -14.78], [-5.246, 6.054, -14.686], [0.235, 2.485, -14.622], [2.779, 5.006, -14.578], [-6.08, 11.134, -14.576], [-3.077, 8.203, -14.518], [-0.011, 5.19, -14.421], [-4.716, 9.612, -12.728], [1.674, 3.763, -12.586], [-1.104, 8.622, -12.606], [-2.014, 4.84, -12.5], [-0.997, 1.884, -12.288], [-2.21, 6.83, -10.331], [2.228, 2.285, -9.781], [-0.413, 2.129, -9.433], [-4.736, 6.734, -9.374], [-4.111, 11.155, -9.331], [0.327, 6.743, -9.342], [0.003, 8.987, -7.889], [-4.443, 8.883, -7.854], [0.002, -0.106, -7.823], [-0.042, 4.655, -7.817], [-2.234, 8.936, -6.376], [-6.702, 8.936, -6.376], [2.234, 4.468, -6.376], [-2.234, 4.468, -6.376], [-2.234, 6.702, -4.653], [-6.702, 6.702, -4.653], [2.234, 2.234, -4.653], [2.234, 6.702, -4.653], [0.0, 6.702, -2.929], [-4.468, 6.702, -2.929], [-4.468, 11.169, -2.929], [0.0, 2.234, -2.929], [0.0, 8.936, -1.464], [-4.468, 8.936, -1.464], [0.0, 0.0, -1.464], [0.0, 4.468, -1.464], [-2.234, 8.936, 0.0], [-6.702, 8.936, 0.0], [2.234, 4.468, 0.0], [-2.234, 4.468, 0.0], [-2.234, 6.702, 1.724], [-6.702, 6.702, 1.724], [2.234, 2.234, 1.724], [2.234, 6.702, 1.724], [0.0, 6.702, 3.447], [-4.468, 6.702, 3.447], [-4.468, 11.169, 3.447], [0.0, 2.234, 3.447], [0.0, 8.936, 4.912], [-4.468, 8.936, 4.912], [0.0, 0.0, 4.912], [0.0, 4.468, 4.912], [-2.234, 8.936, 6.376], [-6.702, 8.936, 6.376], [2.234, 4.468, 6.376], [-2.234, 4.468, 6.376], [-2.213, 6.7, 8.089], [-6.768, 6.726, 8.138], [2.247, 2.233, 8.179], [2.306, 6.678, 8.115], [-4.454, 11.046, 9.943], [-4.447, 6.9, 9.829], [-0.012, 2.436, 9.894], [0.008, 6.452, 9.833], [0.051, 8.909, 9.924], [-4.554, 13.451, 10.767], [-7.112, 9.683, 12.996], [2.532, 4.32, 12.969], [-1.601, 10.55, 13.147], [-3.001, 3.487, 13.104], [-3.002, 12.187, 14.923], [2.847, 6.284, 14.879], [-0.057, 9.243, 15.016], [0.597, 4.009, 15.001], [-5.18, 10.013, 15.075], [-2.726, 9.486, 15.248], [-4.826, 7.368, 15.218], [-2.302, 7.017, 15.194], [0.207, 6.636, 15.19], [-8.114, 10.309, 15.218], [-5.444, 12.578, 15.203], [-1.88, 4.558, 15.204], [-6.458, 8.815, 16.886], [1.827, 5.205, 16.862], [-0.463, 2.82, 16.971], [-4.094, 11.198, 17.067], [-1.578, 10.764, 17.127], [1.472, 7.764, 16.993], [-3.505, 5.771, 17.071], [-1.078, 8.263, 17.064], [-4.574, 13.694, 17.14], [-6.793, 11.485, 17.027], [-0.806, 5.558, 17.157], [-3.846, 8.493, 17.16], [-2.116, 4.38, 19.083], [-4.876, 7.499, 19.319], [-8.081, 10.502, 19.04], [-2.308, 7.132, 19.029], [-5.424, 9.982, 19.011], [0.722, 4.083, 18.959], [-3.008, 12.321, 19.142], [2.8, 6.245, 19.064], [-0.16, 9.384, 19.21], [-2.889, 9.789, 19.14], [-5.624, 12.551, 19.132], [0.289, 6.956, 18.987], [-1.216, 8.049, 21.206], [-4.329, 11.09, 20.98], [1.844, 4.969, 21.102], [-1.601, 10.74, 21.126], [-4.518, 13.748, 21.05], [1.402, 7.721, 21.061], [-6.854, 11.395, 21.091], [-0.69, 5.581, 20.91], [-3.735, 8.584, 21.278], [-6.27, 8.86, 21.219], [-0.445, 3.055, 20.928], [-3.181, 6.048, 21.035], [-5.094, 7.366, 23.188], [-7.833, 10.146, 23.089], [-1.81, 4.411, 22.838], [-5.259, 10.034, 23.196], [0.664, 3.987, 23.108], [-2.298, 6.971, 23.178], [2.97, 6.32, 22.992], [0.107, 9.308, 23.009], [-3.154, 12.086, 23.069], [-5.724, 12.693, 22.993], [0.322, 6.683, 23.057], [-2.359, 9.597, 23.198]]}, "structure_relaxed_in_r2scan": {"lattice_angstrom": [[4.468, 4.468, 0.0], [-8.936, 8.936, 0.0], [-3.02, 7.104, 41.687]], "species": ["Ta", "Ta", "Ta", "Ga", "Ga", "Ni", "Ni", "Ni", "Ga", "Ni", "Ni", "Ni", "Ni", "Ga", "Ni", "Ni", "Ga", "Ni", "Ga", "Ni", "Ni", "Ta", "Ta", "Ta", "Te", "Te", "Te", "Te", "Cd", "Cd", "Cd", "Te", "Te", "Te", "Te", "Zn", "Zn", "Zn", "Zn", "Te", "Te", "Te", "Te", "Cd", "Cd", "Cd", "Cd", "Te", "Te", "Te", "Te", "Zn", "Zn", "Zn", "Zn", "Te", "Te", "Te", "Te", "Cd", "Cd", "Cd", "Cd", "Te", "Te", "Te", "Te", "Zn", "Zn", "Zn", "Zn", "Te", "Te", "Te", "Te", "Cd", "Cd", "Cd", "Cd", "Te", "Te", "Te", "Te", "Zn", "Zn", "Te", "Te", "Te", "Te", "Ta", "Ta", "Ta", "Zn", "Ga", "Ni", "Ni", "Ga", "Ni", "Ni", "Ni", "Ni", "Ni", "Ni", "Ni", "Ni", "Ga", "Ga", "Ni", "Ni", "Ga", "Ta", "Ta", "Ta", "Ni", "Ni", "Ni", "Ga", "Ga", "Ga", "Ta", "Ta", "Ta", "Ni", "Ni", "Ni", "Ni", "Ni", "Ni", "Ga", "Ga", "Ga", "Ta", "Ta", "Ta", "Ni", "Ni", "Ni", "Ni", "Ni", "Ni", "Ga", "Ga", "Ga", "Ta", "Ta", "Ta", "Ni", "Ni", "Ni"], "cartesian_positions_angstrom": [[-6.773, 7.317, -16.718], [-3.77, 4.372, -16.682], [-0.741, 1.454, -16.633], [-1.531, 6.606, -16.676], [-4.486, 9.591, -16.631], [-4.96, 12.295, -16.54], [-7.08, 9.952, -16.618], [1.031, 6.205, -16.621], [1.439, 3.659, -16.544], [-4.12, 7.01, -16.606], [-1.933, 9.198, -16.495], [-1.123, 4.078, -16.458], [-0.352, 7.546, -14.802], [-2.348, 2.912, -14.68], [-5.753, 8.424, -14.822], [-2.714, 5.646, -14.799], [-8.183, 8.844, -14.643], [-3.436, 10.833, -14.778], [-5.28, 5.965, -14.656], [0.322, 2.422, -14.625], [2.749, 4.95, -14.6], [-6.006, 11.09, -14.622], [-3.006, 8.116, -14.545], [-0.037, 5.14, -14.488], [-4.675, 9.546, -12.777], [1.669, 3.688, -12.648], [-1.063, 8.56, -12.618], [-1.958, 4.85, -12.519], [-0.884, 1.71, -12.348], [-2.217, 6.825, -10.316], [2.212, 2.258, -9.844], [-0.432, 2.057, -9.525], [-4.745, 6.74, -9.384], [-4.127, 11.134, -9.339], [0.328, 6.784, -9.351], [-0.008, 9.016, -7.89], [-4.45, 8.895, -7.858], [0.002, -0.12, -7.861], [-0.029, 4.836, -7.702], [-2.234, 8.936, -6.376], [-6.702, 8.936, -6.376], [2.234, 4.468, -6.376], [-2.234, 4.468, -6.376], [-2.234, 6.702, -4.653], [-6.702, 6.702, -4.653], [2.234, 2.234, -4.653], [2.234, 6.702, -4.653], [0.0, 6.702, -2.929], [-4.468, 6.702, -2.929], [-4.468, 11.169, -2.929], [0.0, 2.234, -2.929], [0.0, 8.936, -1.464], [-4.468, 8.936, -1.464], [0.0, 0.0, -1.464], [0.0, 4.468, -1.464], [-2.234, 8.936, 0.0], [-6.702, 8.936, 0.0], [2.234, 4.468, 0.0], [-2.234, 4.468, 0.0], [-2.234, 6.702, 1.724], [-6.702, 6.702, 1.724], [2.234, 2.234, 1.724], [2.234, 6.702, 1.724], [0.0, 6.702, 3.447], [-4.468, 6.702, 3.447], [-4.468, 11.169, 3.447], [0.0, 2.234, 3.447], [0.0, 8.936, 4.912], [-4.468, 8.936, 4.912], [0.0, 0.0, 4.912], [0.0, 4.468, 4.912], [-2.234, 8.936, 6.376], [-6.702, 8.936, 6.376], [2.234, 4.468, 6.376], [-2.234, 4.468, 6.376], [-2.222, 6.701, 8.078], [-6.746, 6.723, 8.129], [2.236, 2.231, 8.159], [2.259, 6.682, 8.113], [-4.458, 11.005, 9.923], [-4.44, 6.915, 9.838], [-0.026, 2.448, 9.882], [-0.015, 6.464, 9.853], [0.032, 8.923, 9.932], [-4.55, 13.433, 10.573], [-7.126, 9.686, 13.023], [2.604, 4.348, 12.997], [-1.604, 10.557, 13.206], [-3.002, 3.476, 13.182], [-3.03, 12.225, 14.953], [2.86, 6.246, 14.947], [-0.078, 9.238, 15.073], [0.618, 4.071, 14.992], [-5.205, 9.947, 15.064], [-2.756, 9.477, 15.25], [-4.808, 7.354, 15.216], [-2.294, 7.006, 15.123], [0.219, 6.667, 15.203], [-8.063, 10.443, 15.215], [-5.507, 12.472, 15.218], [-1.891, 4.508, 15.252], [-6.443, 8.831, 16.928], [1.805, 5.139, 16.942], [-0.45, 2.948, 16.986], [-4.151, 11.136, 17.058], [-1.572, 10.752, 17.081], [1.411, 7.749, 17.073], [-3.411, 5.854, 17.052], [-1.214, 8.178, 17.081], [-4.553, 13.723, 17.07], [-6.803, 11.47, 17.101], [-0.781, 5.55, 17.115], [-3.843, 8.469, 17.15], [-1.963, 4.364, 19.075], [-4.982, 7.366, 19.178], [-8.023, 10.391, 19.082], [-2.321, 7.028, 19.084], [-5.342, 9.978, 19.043], [0.679, 4.069, 19.044], [-3.051, 12.273, 19.075], [2.863, 6.262, 19.037], [-0.086, 9.28, 19.091], [-2.697, 9.72, 19.099], [-5.621, 12.636, 19.073], [0.275, 6.75, 19.114], [-1.183, 8.123, 21.099], [-4.22, 11.074, 21.004], [1.761, 5.114, 21.081], [-1.564, 10.719, 21.1], [-4.544, 13.707, 21.049], [1.422, 7.743, 21.047], [-6.78, 11.458, 21.041], [-0.816, 5.526, 21.074], [-3.772, 8.509, 21.098], [-6.327, 8.868, 21.113], [-0.442, 2.958, 21.002], [-3.402, 5.924, 21.064], [-4.957, 7.348, 23.125], [-7.831, 10.232, 23.001], [-1.904, 4.252, 22.981], [-5.223, 10.004, 23.097], [0.681, 3.976, 23.061], [-2.308, 6.981, 23.073], [2.955, 6.236, 23.041], [-0.001, 9.249, 23.076], [-3.062, 12.161, 23.047], [-5.621, 12.585, 22.996], [0.421, 6.637, 23.041], [-2.497, 9.567, 23.088]]}}, {"contact_face": "(100)", "contact_strains_percent": [-4.6, -4.6], "area_angstrom2": 79.8, "formula": "Cd16Ga20Ni49Ta20Te36Zn15", "electron_barrier_eV": 0.91, "hole_barrier_eV": 0.57, "interface_energy_J_per_m2": 1.06, "rough_electron_barriers_at_the_semiconductors_upper_and_lower_faces_from_the_field_in_its_middle_eV": [1.2, 0.62], "depth_of_the_deepest_atom_whose_bonding_differs_from_the_bulks_angstrom": 3.5, "k_mesh": [4, 4, 1], "largest_force_eV_per_angstrom": 0.07, "relaxation_settled": true, "thickest_mixed_layer_angstrom": 0.0, "contact_atoms": 89, "contact_atoms_over_3.6_angstrom_from_the_semiconductors": 60, "structure_from_the_learned_potential": {"lattice_angstrom": [[8.936, 0.0, 0.0], [0.0, 8.936, 0.0], [4.377, -1.798, 41.692]], "species": ["Ni", "Ni", "Ni", "Ni", "Ni", "Ni", "Ni", "Ni", "Ni", "Ni", "Ta", "Ga", "Ga", "Ga", "Ga", "Ta", "Ta", "Ta", "Ga", "Ta", "Ni", "Ni", "Ni", "Ni", "Ni", "Ni", "Ni", "Ni", "Ni", "Te", "Te", "Te", "Te", "Cd", "Cd", "Cd", "Cd", "Te", "Te", "Te", "Te", "Zn", "Zn", "Zn", "Zn", "Te", "Te", "Te", "Te", "Cd", "Cd", "Cd", "Cd", "Te", "Te", "Te", "Te", "Zn", "Zn", "Zn", "Zn", "Te", "Te", "Te", "Te", "Cd", "Cd", "Cd", "Cd", "Te", "Te", "Te", "Te", "Zn", "Zn", "Zn", "Zn", "Te", "Te", "Te", "Te", "Cd", "Cd", "Cd", "Cd", "Te", "Te", "Te", "Te", "Zn", "Zn", "Zn", "Te", "Te", "Te", "Te", "Ni", "Ni", "Ni", "Ni", "Ni", "Ni", "Ni", "Ni", "Ni", "Ni", "Ta", "Ga", "Ta", "Ta", "Ta", "Ga", "Ga", "Ga", "Ga", "Ta", "Ni", "Ni", "Ni", "Ni", "Ni", "Ni", "Ni", "Ni", "Ni", "Ni", "Ga", "Ga", "Ga", "Ga", "Ga", "Ta", "Ta", "Ta", "Ta", "Ta", "Ni", "Ni", "Ni", "Ni", "Ni", "Ni", "Ni", "Ni", "Ni", "Ni", "Ga", "Ga", "Ga", "Ga", "Ga", "Ta", "Ta", "Ta", "Ta", "Ta"], "cartesian_positions_angstrom": [[6.233, 5.33, -17.557], [0.857, 7.133, -17.524], [2.582, 3.618, -17.495], [4.507, 8.883, -17.464], [5.42, 2.723, -17.48], [7.032, 7.976, -17.481], [8.018, 1.822, -17.469], [8.97, 4.47, -17.481], [3.513, 6.225, -17.417], [1.637, 0.852, -17.395], [3.545, 1.794, -15.947], [6.239, 0.893, -15.894], [8.023, 6.228, -15.906], [2.634, 8.005, -15.869], [4.434, 4.463, -15.843], [7.119, 3.624, -15.843], [5.32, 7.071, -15.83], [8.824, 8.867, -15.836], [0.83, 2.695, -15.827], [1.777, 5.372, -15.794], [4.491, 8.949, -14.486], [1.768, 0.85, -14.451], [7.953, 1.787, -14.369], [2.64, 3.48, -14.36], [5.284, 2.694, -14.359], [0.747, 7.113, -14.286], [6.304, 5.401, -14.261], [7.022, 7.957, -14.226], [8.876, 4.489, -14.206], [2.084, 5.431, -12.853], [3.535, 1.628, -12.81], [8.951, 0.138, -12.738], [7.022, 3.469, -12.692], [4.88, 7.046, -12.666], [7.921, 6.321, -12.222], [2.149, 6.487, -10.083], [6.76, 2.34, -9.963], [4.728, 6.773, -9.449], [8.514, 6.617, -9.355], [0.415, 2.188, -9.364], [4.191, 2.282, -9.287], [-0.013, 0.06, -7.842], [-0.006, 4.328, -7.84], [4.47, 0.058, -7.848], [4.488, 4.47, -7.836], [6.702, 8.936, -6.376], [6.702, 4.468, -6.376], [2.234, 0.0, -6.376], [2.234, 4.468, -6.376], [6.702, 6.702, -4.653], [6.702, 2.234, -4.653], [2.234, 6.702, -4.653], [2.234, 2.234, -4.653], [8.936, 6.702, -2.929], [0.0, 2.234, -2.929], [4.468, 6.702, -2.929], [4.468, 2.234, -2.929], [0.0, 0.0, -1.464], [0.0, 4.468, -1.464], [4.468, 0.0, -1.464], [4.468, 4.468, -1.464], [6.702, 8.936, 0.0], [6.702, 4.468, 0.0], [2.234, 0.0, 0.0], [2.234, 4.468, 0.0], [6.702, 6.702, 1.724], [6.702, 2.234, 1.724], [2.234, 6.702, 1.724], [2.234, 2.234, 1.724], [8.936, 6.702, 3.447], [0.0, 2.234, 3.447], [4.468, 6.702, 3.447], [4.468, 2.234, 3.447], [0.0, 0.0, 4.912], [0.0, 4.468, 4.912], [4.468, 0.0, 4.912], [4.468, 4.468, 4.912], [6.702, 8.936, 6.376], [6.702, 4.468, 6.376], [2.234, 0.0, 6.376], [2.234, 4.468, 6.376], [6.714, 6.705, 8.122], [6.706, 2.235, 8.129], [2.313, 6.706, 8.104], [2.212, 2.246, 8.126], [0.051, 6.218, 9.729], [4.451, 2.176, 9.802], [4.506, 7.048, 9.853], [8.917, 2.108, 10.105], [4.322, 4.614, 10.358], [0.288, 8.563, 10.54], [8.818, 2.62, 12.922], [1.632, 8.145, 12.968], [3.343, 4.418, 12.976], [7.033, 6.153, 13.022], [5.378, 0.868, 13.037], [2.46, 6.227, 14.51], [3.404, 9.062, 14.537], [4.319, 2.662, 14.551], [8.848, 7.105, 14.569], [5.238, 5.226, 14.568], [1.548, 3.52, 14.574], [7.971, 4.325, 14.575], [7.148, 1.811, 14.624], [6.252, 8.036, 14.625], [0.769, 0.979, 14.629], [7.048, 6.177, 16.068], [4.34, 7.131, 15.958], [5.242, 0.891, 16.076], [3.412, 4.455, 16.068], [1.68, 8.036, 16.083], [0.774, 5.349, 16.141], [7.946, 8.911, 16.142], [2.562, 1.788, 16.168], [6.125, 3.54, 16.143], [8.832, 2.676, 16.227], [6.095, 7.984, 17.646], [5.201, 5.374, 17.683], [8.818, 7.133, 17.73], [4.326, 2.698, 17.74], [3.482, 8.871, 17.718], [2.597, 6.258, 17.733], [6.957, 1.749, 17.752], [0.795, 0.776, 17.767], [7.919, 4.514, 17.786], [1.758, 3.613, 17.791], [8.816, 2.659, 19.319], [5.227, 0.868, 19.342], [1.672, 8.015, 19.377], [7.024, 6.244, 19.345], [3.468, 4.453, 19.409], [4.371, 7.126, 19.342], [0.792, 5.361, 19.366], [6.122, 3.572, 19.341], [2.56, 1.751, 19.35], [7.893, 8.904, 19.33], [5.263, 5.362, 20.998], [1.629, 3.527, 20.977], [7.031, 1.773, 20.948], [3.466, 8.895, 20.972], [8.803, 7.156, 20.972], [0.716, 0.889, 20.973], [6.149, 8.015, 20.993], [2.599, 6.267, 20.993], [7.917, 4.459, 20.964], [4.353, 2.636, 20.988], [6.138, 3.566, 22.56], [2.573, 1.755, 22.554], [7.921, 8.913, 22.661], [4.329, 7.129, 22.62], [0.754, 5.333, 22.556], [1.661, 8.028, 22.6], [7.043, 6.252, 22.633], [3.45, 4.44, 22.585], [8.787, 2.658, 22.606], [5.255, 0.856, 22.6]]}, "structure_relaxed_in_r2scan": {"lattice_angstrom": [[8.936, 0.0, 0.0], [0.0, 8.936, 0.0], [4.383, -1.789, 41.702]], "species": ["Ni", "Ni", "Ni", "Ni", "Ni", "Ni", "Ni", "Ni", "Ni", "Ni", "Ta", "Ga", "Ga", "Ga", "Ga", "Ta", "Ta", "Ta", "Ga", "Ta", "Ni", "Ni", "Ni", "Ni", "Ni", "Ni", "Ni", "Ni", "Ni", "Te", "Te", "Te", "Te", "Cd", "Cd", "Cd", "Cd", "Te", "Te", "Te", "Te", "Zn", "Zn", "Zn", "Zn", "Te", "Te", "Te", "Te", "Cd", "Cd", "Cd", "Cd", "Te", "Te", "Te", "Te", "Zn", "Zn", "Zn", "Zn", "Te", "Te", "Te", "Te", "Cd", "Cd", "Cd", "Cd", "Te", "Te", "Te", "Te", "Zn", "Zn", "Zn", "Zn", "Te", "Te", "Te", "Te", "Cd", "Cd", "Cd", "Cd", "Te", "Te", "Te", "Te", "Zn", "Zn", "Zn", "Te", "Te", "Te", "Te", "Ni", "Ni", "Ni", "Ni", "Ni", "Ni", "Ni", "Ni", "Ni", "Ni", "Ta", "Ga", "Ta", "Ta", "Ta", "Ga", "Ga", "Ga", "Ga", "Ta", "Ni", "Ni", "Ni", "Ni", "Ni", "Ni", "Ni", "Ni", "Ni", "Ni", "Ga", "Ga", "Ga", "Ga", "Ga", "Ta", "Ta", "Ta", "Ta", "Ta", "Ni", "Ni", "Ni", "Ni", "Ni", "Ni", "Ni", "Ni", "Ni", "Ni", "Ga", "Ga", "Ga", "Ga", "Ga", "Ta", "Ta", "Ta", "Ta", "Ta"], "cartesian_positions_angstrom": [[6.24, 5.332, -17.61], [0.834, 7.102, -17.556], [2.632, 3.588, -17.495], [4.45, 8.876, -17.542], [5.366, 2.742, -17.487], [7.064, 7.945, -17.556], [8.03, 1.823, -17.485], [8.965, 4.477, -17.508], [3.537, 6.204, -17.461], [1.706, 0.822, -17.439], [3.552, 1.758, -15.97], [6.233, 0.864, -15.986], [8.014, 6.236, -15.924], [2.661, 7.969, -15.892], [4.442, 4.482, -15.863], [7.134, 3.618, -15.899], [5.34, 7.082, -15.911], [8.846, 8.869, -15.898], [0.843, 2.671, -15.859], [1.764, 5.368, -15.865], [4.531, 8.929, -14.508], [1.779, 0.791, -14.495], [7.907, 1.745, -14.449], [2.663, 3.511, -14.459], [5.312, 2.676, -14.443], [0.781, 7.12, -14.334], [6.289, 5.397, -14.317], [7.029, 7.95, -14.256], [8.882, 4.529, -14.268], [2.067, 5.405, -12.875], [3.542, 1.659, -12.873], [8.93, 0.134, -12.77], [7.031, 3.477, -12.75], [4.837, 6.995, -12.739], [7.914, 6.311, -12.275], [2.146, 6.478, -10.12], [6.748, 2.347, -10.009], [4.736, 6.769, -9.48], [8.515, 6.638, -9.357], [0.405, 2.215, -9.367], [4.179, 2.278, -9.295], [-0.012, 0.091, -7.843], [-0.008, 4.351, -7.843], [4.47, 0.061, -7.859], [4.485, 4.468, -7.848], [6.702, 8.936, -6.376], [6.702, 4.468, -6.376], [2.234, 0.0, -6.376], [2.234, 4.468, -6.376], [6.702, 6.702, -4.653], [6.702, 2.234, -4.653], [2.234, 6.702, -4.653], [2.234, 2.234, -4.653], [8.936, 6.702, -2.929], [0.0, 2.234, -2.929], [4.468, 6.702, -2.929], [4.468, 2.234, -2.929], [0.0, 0.0, -1.464], [0.0, 4.468, -1.464], [4.468, 0.0, -1.464], [4.468, 4.468, -1.464], [6.702, 8.936, 0.0], [6.702, 4.468, 0.0], [2.234, 0.0, 0.0], [2.234, 4.468, 0.0], [6.702, 6.702, 1.724], [6.702, 2.234, 1.724], [2.234, 6.702, 1.724], [2.234, 2.234, 1.724], [8.936, 6.702, 3.447], [0.0, 2.234, 3.447], [4.468, 6.702, 3.447], [4.468, 2.234, 3.447], [0.0, 0.0, 4.912], [0.0, 4.468, 4.912], [4.468, 0.0, 4.912], [4.468, 4.468, 4.912], [6.702, 8.936, 6.376], [6.702, 4.468, 6.376], [2.234, 0.0, 6.376], [2.234, 4.468, 6.376], [6.699, 6.706, 8.115], [6.691, 2.235, 8.132], [2.298, 6.707, 8.098], [2.201, 2.247, 8.122], [0.038, 6.273, 9.729], [4.438, 2.161, 9.791], [4.49, 7.04, 9.842], [8.91, 2.162, 10.138], [4.322, 4.602, 10.375], [0.271, 8.611, 10.587], [8.818, 2.596, 12.932], [1.652, 8.114, 12.994], [3.364, 4.396, 13.001], [7.028, 6.164, 13.033], [5.351, 0.857, 13.06], [2.447, 6.191, 14.558], [3.412, 9.047, 14.598], [4.341, 2.653, 14.624], [8.826, 7.118, 14.622], [5.255, 5.205, 14.608], [1.564, 3.497, 14.595], [7.958, 4.329, 14.593], [7.132, 1.791, 14.654], [6.256, 8.037, 14.663], [0.752, 0.94, 14.648], [7.033, 6.172, 16.095], [4.336, 7.116, 15.954], [5.253, 0.872, 16.116], [3.413, 4.449, 16.097], [1.674, 8.022, 16.099], [0.763, 5.32, 16.12], [7.943, 8.907, 16.176], [2.558, 1.78, 16.16], [6.138, 3.528, 16.15], [8.831, 2.659, 16.204], [6.082, 7.949, 17.654], [5.188, 5.353, 17.686], [8.834, 7.088, 17.7], [4.336, 2.685, 17.723], [3.466, 8.862, 17.696], [2.579, 6.246, 17.72], [7.003, 1.767, 17.774], [0.803, 0.827, 17.776], [7.924, 4.466, 17.785], [1.711, 3.575, 17.797], [8.817, 2.642, 19.347], [5.237, 0.847, 19.312], [1.676, 8.007, 19.354], [7.022, 6.237, 19.325], [3.467, 4.454, 19.385], [4.352, 7.121, 19.376], [0.786, 5.355, 19.386], [6.121, 3.563, 19.376], [2.58, 1.738, 19.369], [7.905, 8.878, 19.34], [5.266, 5.371, 20.977], [1.664, 3.525, 20.948], [7.012, 1.721, 20.922], [3.474, 8.898, 20.978], [8.819, 7.156, 20.977], [0.755, 0.839, 20.949], [6.14, 8.008, 20.981], [2.556, 6.257, 21.003], [7.93, 4.449, 20.933], [4.362, 2.613, 20.962], [6.155, 3.547, 22.546], [2.574, 1.755, 22.557], [7.918, 8.908, 22.623], [4.343, 7.131, 22.613], [0.755, 5.321, 22.545], [1.671, 8.034, 22.58], [7.032, 6.222, 22.564], [3.473, 4.428, 22.52], [8.795, 2.644, 22.527], [5.261, 0.863, 22.575]]}}], "notes_on_the_results": {"notes": ["in cells 1, 2 and 3 the two interfaces together are rich in the semiconductor's anions, as the search could choose among a face's endings and add atoms; a real contact with fewer to draw on could have another barrier", "the search could add or remove atoms at the chemical potentials given, as if from a reservoir, and the interface energy includes what that gained; had the two crystals been their only source, with pure elements left over or the alloy's proportions shifted, the same cells would give 1.52 J/m², or less if those elements reacted in turn", "along (001) this ordered alloy is a stack of pure planes, and the search tried only three of each face's four endings, so which parent compound's layer meets the contact, and a surplus of up to a plane, may come from that limit or from only a slight preference"]}, "run_times": ["structure search with the learned potential PET-MAD, 3 runs (78 to 156 atoms): 551 to 860 s each on 16 vCPUs (AMD EPYC).", "r²SCAN relaxation in our DFT code, 3 runs (78 to 156 atoms): 318 to 1,668 s each on 16 vCPUs (Intel Xeon).", "r²SCAN single point in our DFT code (78 atoms): 380 s on 16 vCPUs (Intel Xeon).", "r²SCAN single point in our DFT code (149 atoms): 277 s on 16 vCPUs (AMD EPYC).", "r²SCAN single point in our DFT code (156 atoms): 300 s on 60 vCPUs (AMD EPYC)."]}